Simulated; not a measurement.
{"formula": "ZrV2O7", "space_group": "Pa-3", "property": "band gap", "method": {"name": "HSE06, without phonons or spin–orbit coupling, but for the values that name the coupling", "program": "dft", "known_error": "In our tests on 35 oxides of early transition metals to which it gave over 4 eV, HSE06's gap was always wider than the measured one, mostly an edge of absorption, by 1.0 eV on average."}, "notes": ["HSE06's band edges were sought on its k-mesh, at points where the ground state's bands lie at or near their edges, and where its own levels pointed to a narrower gap. So a place that symmetry doesn't fix is usually taken from those bands, and is only rough.", "Coordinates of k are in the reciprocal axes of the conventional cell."], "structure": {"cell": {"a": 8.914}, "sites": [["Zr", "4a", 0, 0, 0], ["V", "8c", 0.3858, 0.3858, 0.3858], ["O", "4b", 0.5, 0.5, 0.5], ["O", "24d", 0.0635, 0.7051, 0.4082]], "relaxed_in": "r²SCAN", "starting_structure": "a calculated one from the Materials Project"}, "values": {"band_gap_eV": 4.05, "gap_type": "indirect, but nearly direct", "valence_top_at": "near k = (0.3, 0, 0)", "conduction_bottom_at": "Γ", "least_direct_gap_eV": 4.08, "least_direct_gap_at": "Γ", "band_gap_with_spin_orbit_eV": 4.05}, "measured": ["Measured: optical gap 2.05 eV (ceramic, 298 K, UV-vis absorption)."], "ground_state": {"method": "r²SCAN", "program": "dft", "energy_above_hull_meV_per_atom": 0, "band_gap_eV": 2.98, "magnetic_order": "none"}, "notes_on_the_results": {"notes": ["At their nearest, the two edges' k-points lie 0.21 Å⁻¹ apart.", "Spin–orbit coupling doesn't change the gap in r²SCAN on this structure, and so is taken not to change HSE06's."]}, "run_times": {"this_property": ["HSE06 single point with band energies (40 atoms, 3×3×3 k-mesh, bands at 1 k-point): 2.3 min on 32 vCPUs (AMD EPYC).", "r²SCAN+SOC single point with band energies (40 atoms, 3×3×3 k-mesh, with a search for the band edges): 16 min on 16 vCPUs (AMD EPYC).", "Together these used 5.4 vCPU-hours.", "Of these, the runs added for a study of the band edges with spin–orbit coupling used 4.1 vCPU-hours."]}}